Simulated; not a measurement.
{"formula": "Sr2Cu4InGa3", "space_group": "P-4m2", "property": "Bader charges", "method": {"name": "r²SCAN, with Bader's analysis of the density", "program": "our DFT code", "known_error": "In our tests on over 100 crystals, our DFT code's and VASP's mean charges of an element differed by 0.01 e in the median, and by about 0.3 e at most, in perchlorates, where our DFT code's match a calculation with all the electrons."}, "notes": ["Sites are numbered by element in the order of the structure's list, and are given only where an element's atoms differ by 0.05 e or more.", "A Bader charge is not an oxidation state: in a salt it's usually smaller, and in an alloy it also counts how the atoms share the space.", "Our own script averages the atoms' charges, and gives any maximum of the density on a bond between two like atoms of a non-metal or metalloid to those atoms.", "Electrons between the atoms, as in an electride, count as an atom's unless the density has a maximum there."], "values": {"mean_charges_e": {"Sr": 1.38, "Cu": -0.49, "In": -0.05, "Ga": -0.24}, "charges_of_unlike_sites_e": {"Cu1": -0.42, "Cu2": -0.41, "Cu3": -0.57}, "mean_basin_volumes_Å3": {"Sr": 18.6, "Cu": 18.5, "In": 23.2, "Ga": 20.4}}, "structure": {"cell": {"a": 4.347, "c": 10.354}, "sites": [["Sr", "2g", 0, 0.5, 0.2401], ["Cu", "1a", 0, 0, 0], ["Cu", "1b", 0.5, 0.5, 0], ["Cu", "2g", 0, 0.5, 0.6438], ["In", "1c", 0.5, 0.5, 0.5], ["Ga", "1d", 0, 0, 0.5], ["Ga", "2g", 0, 0.5, 0.8877]], "relaxed_in": "r²SCAN", "starting_structure": "a calculated one from the Alexandria database"}, "ground_state": {"method": "r²SCAN", "program": "our DFT code", "energy_above_hull_meV_per_atom": 67, "magnetic_order": "none"}, "run_times": {"this_property": ["Our DFT code, r²SCAN single point with Bader charges (10 atoms, 432 k-points): 55 s on 4 vCPUs (AMD EPYC)."]}}